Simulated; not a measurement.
{"material": "Pmmn CuTe(001) on Pa-3 PdSb₂(100)", "family": "joints between two conductors", "design": {"substrate": "PdSb2", "film": "CuTe", "fit": 1}, "method": "One abrupt interface between two stoichiometric slabs in vacuum, at 0 K, with the film strained to the substrate. Indices are on the axes of each space group's standard setting. Each crystal was relaxed beforehand in r²SCAN+rVV10 in VASP. The learned potential PET-MAD ranked its faces and endings, and with D3 chose the arrangement, and but for magnetic metals and some other magnets set the film's thinning and inner displacements and each slab's far face, which DFT holds as they are. r²SCAN+rVV10 in our DFT code (PAW, 480 eV, dipole correction) relaxed up to 6 Å on each side of the interface, and the same atoms of each slab alone, for up to three pairs of endings. The values are those of the pair with the highest work of separation less the cost of its two cuts, which is the potential's less what the bare slabs gain in DFT.", "check_against_measurements": {"summary": "The works were compared with published values for 30 pairs. The 6 pairs of solid elements, whose values rest on estimated surface energies, were 0.27 J/m² off (root mean square), but the 24 of a metal on a carbide, nitride or boride, mostly measured as liquid drops and then raised by 28% (the median by which the solid metals' calculated surface energies exceed their liquids' measured surface tensions), were 1.3 J/m² too high on average, and their differences hardly beat predicting none (1.15 against 1.26 J/m²). The work functions of 41 faces, nearly all of elements, were 0.31 eV off, and 0.11 eV too low on average. Works between other compounds, and the distance, are unchecked. About a fifth of the library was added after this comparison: most of its magnets, ordered alloys and semimetals, every crystal of over 24 atoms, and those with Pr, Nd or a noble gas.", "properties": {"work of separation": {"bar": "missed, with an error in a change of 1.18 J/m², against a bar of 0.45 and 1.44 for predicting no change", "least_change_taken_as_resolved": "1.45 J/m²"}, "contact potential": {"bar": "missed, with an error in a change of 0.41 eV, against a bar of 0.30 and 0.82 for predicting no change", "least_change_taken_as_resolved": "0.45 eV"}}}, "warnings": ["Nothing tests how far the two crystals would react in time, or whether this interface could be grown. Other faces, endings or oxygen contents can give very different values."], "substrate": {"formula": "PdSb2", "space_group": "Pa-3", "lattice_lengths_A": [6.495, 6.495, 6.495], "face": "(100)", "cells_in_the_ending": 1, "outer_planes_before_relaxing": "Sb₂, Pd₂ at 0.8 Å, Sb₂ at 1.6 Å", "on_the_relaxed_bare_face": "each element's outermost atom lies at a depth of 0.0 Å for Sb and 0.9 Å for Pd", "bare_work_function_eV": 4.64}, "film": {"formula": "CuTe", "space_group": "Pmmn", "lattice_lengths_A": [3.195, 3.984, 7.101], "face": "(001)", "cells_in_the_ending": 1, "outer_planes_before_relaxing": "Te, Cu at 1.7 Å, Cu at 2.2 Å", "on_the_relaxed_bare_face": "each element's outermost atom lies at a depth of 0.0 Å for Te and 1.7 Å for Cu", "note": "The lattice lengths are the unstrained crystal's, and the bare levels the strained film's.", "bare_work_function_eV": 4.67}, "fit": "10 cells of CuTe(001) on 3 of PdSb₂(100), with [100] along [010], in 126.5 Å² and 152 atoms; the film is strained by +1.6% and −2.2% in the plane and +0.2% along its normal", "values": {"work_of_separation_J_per_m2": 0.33, "shortest_distance_across_A": 3.18, "contact_potential_eV": 0.03}, "standard_errors": {}, "definitions": {"work_of_separation_J_per_m2": "The energy to part the interface into two relaxed slabs, with the film still strained.", "shortest_distance_across_A": "The shortest distance between an atom of the substrate and one of the film.", "contact_potential_eV": "The film's work function less the substrate's, on the bare faces that join."}, "search": ["the learned potential PET-MAD, with D3's dispersion, relaxed 32 placings, and has a work of separation of 0.49 J/m² for this one", "PdSb₂ ends, before relaxing and in one cell of its face, in Sb₂, Pd₂ at 0.8 Å, Sb₂ at 1.6 Å", "CuTe ends, before relaxing and in one cell of its face, in Te, Cu at 1.7 Å, Cu at 2.2 Å"], "other_endings": [], "bonding": "shortest distance across 3.18 Å (Te–Sb, the film's atom first); contacts within 1.17 times their covalent radii and 0.7 Å of both atoms' shortest: Te–Sb 1.6 per nm² at 3.18–3.22 Å", "structure": {"cell_A": [[6.495, 0.0, 0.0], [0.0, 19.484, 0.0], [0.0, 0.0, 38.4]], "symbols": "Sb Sb Pd Pd Sb Sb Sb Sb Pd Pd Sb Sb Sb Sb Pd Pd Sb Sb Sb Sb Pd Pd Sb Sb Sb Sb Pd Pd Sb Sb Sb Sb Pd Pd Sb Sb Sb Sb Pd Pd Sb Sb Sb Sb Pd Pd Sb Sb Sb Sb Pd Pd Sb Sb Sb Sb Pd Pd Sb Sb Sb Sb Pd Pd Sb Sb Sb Sb Pd Pd Sb Sb Te Cu Cu Te Te Cu Cu Te Te Cu Cu Te Te Cu Cu Te Te Cu Cu Te Te Cu Cu Te Te Cu Cu Te Te Cu Cu Te Te Cu Cu Te Te Cu Cu Te Te Cu Cu Te Te Cu Cu Te Te Cu Cu Te Te Cu Cu Te Te Cu Cu Te Te Cu Cu Te Te Cu Cu Te Te Cu Cu Te Te Cu Cu Te Te Cu Cu Te", "substrate_atoms": 72, "positions_from_the_learned_potential_A": [[4.18, 4.78, 6.95], [5.55, 1.54, 6.95], [6.45, 3.81, 7.92], [3.29, 0.56, 7.92], [2.4, 2.99, 8.32], [0.84, 6.24, 8.32], [4.14, 5.63, 10.02], [5.6, 2.38, 10.03], [0.02, 0.02, 10.87], [3.22, 3.26, 10.87], [2.43, 0.82, 11.66], [0.82, 4.07, 11.66], [4.07, 4.06, 13.28], [5.68, 0.81, 13.29], [6.47, 3.24, 14.09], [3.27, 19.48, 14.1], [2.39, 2.41, 14.86], [0.86, 5.66, 14.8], [4.09, 5.85, 16.56], [5.63, 2.57, 16.59], [6.49, 0.19, 17.26], [3.26, 3.46, 17.22], [2.36, 1.13, 17.9], [0.9, 4.39, 17.86], [4.18, 11.28, 6.95], [5.55, 8.03, 6.95], [6.45, 10.31, 7.92], [3.29, 7.06, 7.92], [2.4, 9.48, 8.32], [0.84, 12.73, 8.32], [4.14, 12.13, 10.02], [5.6, 8.88, 10.03], [0.02, 6.51, 10.87], [3.22, 9.76, 10.87], [2.43, 7.32, 11.66], [0.82, 10.56, 11.66], [4.07, 10.58, 13.28], [5.66, 7.34, 13.27], [6.47, 9.75, 14.08], [3.27, 6.49, 14.07], [2.38, 8.89, 14.83], [0.87, 12.13, 14.89], [4.09, 12.33, 16.59], [5.65, 9.1, 16.57], [6.49, 6.7, 17.12], [3.22, 9.92, 17.14], [2.31, 7.61, 17.92], [0.92, 10.8, 18.03], [4.18, 17.77, 6.95], [5.55, 14.53, 6.95], [6.45, 16.8, 7.92], [3.29, 13.55, 7.92], [2.4, 15.98, 8.32], [0.84, 19.23, 8.32], [4.14, 18.62, 10.02], [5.6, 15.37, 10.03], [0.02, 13.01, 10.87], [3.22, 16.25, 10.87], [2.43, 13.81, 11.66], [0.82, 17.06, 11.66], [4.06, 17.04, 13.3], [5.69, 13.81, 13.3], [6.48, 16.24, 14.11], [3.27, 13.0, 14.09], [2.4, 15.38, 14.93], [0.86, 18.64, 14.9], [4.11, 18.79, 16.6], [5.67, 15.55, 16.61], [0.03, 13.14, 17.21], [3.25, 16.39, 17.26], [2.35, 14.04, 18.05], [0.91, 17.33, 17.97], [1.76, 10.4, 31.45], [1.76, 8.45, 29.75], [0.14, 10.4, 29.3], [0.13, 8.46, 27.6], [1.72, 10.4, 24.49], [1.73, 8.46, 22.77], [0.1, 10.42, 22.36], [0.15, 8.47, 20.62], [1.76, 6.5, 31.45], [1.76, 4.55, 29.75], [0.14, 6.51, 29.3], [0.13, 4.56, 27.6], [1.79, 6.5, 24.46], [1.88, 4.55, 22.78], [0.16, 6.5, 22.38], [0.09, 4.55, 20.74], [1.76, 2.61, 31.45], [1.76, 0.66, 29.75], [0.14, 2.61, 29.3], [0.13, 0.66, 27.6], [1.75, 2.59, 24.46], [1.67, 0.63, 22.77], [0.12, 2.6, 22.37], [0.04, 0.63, 20.61], [1.76, 18.19, 31.45], [1.76, 16.24, 29.75], [0.14, 18.2, 29.3], [0.13, 16.25, 27.6], [1.73, 18.19, 24.47], [1.8, 16.23, 22.79], [0.1, 18.14, 22.33], [0.14, 16.17, 20.69], [1.76, 14.3, 31.45], [1.76, 12.35, 29.75], [0.14, 14.3, 29.3], [0.13, 12.35, 27.6], [1.75, 14.3, 24.5], [1.78, 12.35, 22.8], [0.09, 14.27, 22.47], [6.48, 12.4, 20.7], [5.0, 10.4, 31.45], [5.01, 8.45, 29.75], [3.39, 10.4, 29.3], [3.38, 8.46, 27.6], [4.99, 10.38, 24.53], [5.1, 8.45, 22.84], [3.38, 10.39, 22.42], [3.49, 8.49, 20.66], [5.0, 6.5, 31.45], [5.01, 4.55, 29.75], [3.39, 6.51, 29.3], [3.38, 4.56, 27.6], [5.03, 6.49, 24.49], [4.81, 4.55, 22.85], [3.39, 6.54, 22.31], [3.41, 4.54, 20.58], [5.0, 2.61, 31.45], [5.01, 0.66, 29.75], [3.39, 2.61, 29.3], [3.38, 0.66, 27.6], [4.99, 2.6, 24.5], [5.12, 0.64, 22.87], [3.36, 2.56, 22.32], [3.38, 0.6, 20.7], [5.0, 18.19, 31.45], [5.01, 16.24, 29.75], [3.39, 18.2, 29.3], [3.38, 16.25, 27.6], [5.0, 18.19, 24.53], [4.9, 16.23, 22.87], [3.39, 18.18, 22.41], [3.45, 16.26, 20.63], [5.0, 14.3, 31.45], [5.01, 12.35, 29.75], [3.39, 14.3, 29.3], [3.38, 12.35, 27.6], [4.96, 14.29, 24.55], [4.94, 12.34, 22.88], [3.39, 14.27, 22.32], [3.29, 12.33, 20.63]], "relaxed_positions_A": [[4.18, 4.78, 6.95], [5.55, 1.54, 6.95], [6.45, 3.81, 7.92], [3.29, 0.56, 7.92], [2.4, 2.99, 8.32], [0.84, 6.24, 8.32], [4.14, 5.63, 10.02], [5.6, 2.38, 10.03], [0.02, 0.02, 10.87], [3.22, 3.26, 10.87], [2.43, 0.82, 11.66], [0.82, 4.07, 11.66], [4.06, 4.0, 13.3], [5.68, 0.75, 13.31], [6.46, 3.19, 14.05], [3.27, 19.43, 14.07], [2.37, 2.31, 14.84], [0.88, 5.57, 14.8], [4.06, 5.91, 16.55], [5.66, 2.65, 16.57], [6.46, 0.25, 17.14], [3.27, 3.52, 17.12], [2.27, 1.25, 17.84], [0.96, 4.5, 17.77], [4.18, 11.28, 6.95], [5.55, 8.03, 6.95], [6.45, 10.31, 7.92], [3.29, 7.06, 7.92], [2.4, 9.48, 8.32], [0.84, 12.73, 8.32], [4.14, 12.13, 10.02], [5.6, 8.88, 10.03], [0.02, 6.51, 10.87], [3.22, 9.76, 10.87], [2.43, 7.32, 11.66], [0.82, 10.56, 11.66], [4.06, 10.52, 13.29], [5.68, 7.26, 13.29], [6.46, 9.7, 14.04], [3.28, 6.44, 14.04], [2.38, 8.81, 14.81], [0.86, 12.06, 14.85], [4.04, 12.43, 16.57], [5.68, 9.18, 16.55], [6.46, 6.77, 17.07], [3.25, 10.0, 17.06], [2.26, 7.72, 17.81], [0.97, 10.94, 17.88], [4.18, 17.77, 6.95], [5.55, 14.53, 6.95], [6.45, 16.8, 7.92], [3.29, 13.55, 7.92], [2.4, 15.98, 8.32], [0.84, 19.23, 8.32], [4.14, 18.62, 10.02], [5.6, 15.37, 10.03], [0.02, 13.01, 10.87], [3.22, 16.25, 10.87], [2.43, 13.81, 11.66], [0.82, 17.06, 11.66], [4.06, 16.99, 13.31], [5.68, 13.76, 13.3], [6.47, 16.19, 14.07], [3.27, 12.95, 14.06], [2.39, 15.31, 14.89], [0.87, 18.55, 14.87], [4.05, 18.89, 16.59], [5.69, 15.66, 16.59], [-0.01, 13.23, 17.09], [3.26, 16.47, 17.15], [2.26, 14.19, 17.95], [0.97, 17.48, 17.92], [1.76, 10.39, 31.7], [1.76, 8.44, 30.0], [0.14, 10.4, 29.54], [0.13, 8.45, 27.85], [1.75, 10.39, 24.61], [1.75, 8.46, 22.88], [0.12, 10.42, 22.48], [0.12, 8.48, 20.76], [1.76, 6.5, 31.7], [1.76, 4.55, 30.0], [0.14, 6.5, 29.54], [0.13, 4.55, 27.85], [1.77, 6.5, 24.57], [1.83, 4.54, 22.89], [0.17, 6.5, 22.44], [0.06, 4.52, 20.81], [1.76, 2.6, 31.7], [1.76, 0.65, 30.0], [0.14, 2.6, 29.54], [0.13, 0.65, 27.85], [1.76, 2.6, 24.58], [1.74, 0.64, 22.89], [0.13, 2.59, 22.48], [0.09, 0.64, 20.78], [1.76, 18.19, 31.7], [1.76, 16.24, 30.0], [0.14, 18.19, 29.54], [0.13, 16.24, 27.85], [1.75, 18.2, 24.61], [1.78, 16.23, 22.94], [0.12, 18.15, 22.46], [0.11, 16.18, 20.81], [1.76, 14.29, 31.7], [1.76, 12.34, 30.0], [0.14, 14.29, 29.54], [0.13, 12.35, 27.85], [1.77, 14.3, 24.64], [1.77, 12.35, 22.93], [0.13, 14.29, 22.58], [6.57, 12.4, 20.84], [5.0, 10.39, 31.7], [5.01, 8.44, 30.0], [3.39, 10.4, 29.54], [3.38, 8.45, 27.85], [5.0, 10.38, 24.63], [5.04, 8.45, 22.95], [3.37, 10.41, 22.5], [3.47, 8.5, 20.77], [5.0, 6.5, 31.7], [5.01, 4.55, 30.0], [3.39, 6.5, 29.54], [3.38, 4.55, 27.85], [5.02, 6.49, 24.58], [4.87, 4.54, 22.94], [3.38, 6.53, 22.42], [3.39, 4.55, 20.71], [5.0, 2.6, 31.7], [5.01, 0.65, 30.0], [3.39, 2.6, 29.54], [3.38, 0.65, 27.85], [5.0, 2.6, 24.6], [5.05, 0.64, 22.97], [3.36, 2.57, 22.4], [3.44, 0.58, 20.77], [5.0, 18.19, 31.7], [5.01, 16.24, 30.0], [3.39, 18.19, 29.54], [3.38, 16.24, 27.85], [5.01, 18.2, 24.64], [4.96, 16.24, 22.99], [3.38, 18.18, 22.52], [3.42, 16.25, 20.8], [5.0, 14.29, 31.7], [5.01, 12.34, 30.0], [3.39, 14.29, 29.54], [3.38, 12.35, 27.85], [4.99, 14.3, 24.66], [4.98, 12.35, 22.99], [3.4, 14.29, 22.48], [3.38, 12.36, 20.77]], "largest_force_eV_per_A": 0.039}, "run_times": ["structure search with the learned potential PET-MAD and D3 (152 atoms): 124 s on 16 vCPUs (Intel Xeon).", "r²SCAN+rVV10 relaxation of a slab in our DFT code, 3 runs (72 to 152 atoms): 102 to 1,318 s each on 16 vCPUs (AMD EPYC).", "r²SCAN+rVV10 single point of a slab in our DFT code, 3 runs (72 to 152 atoms): 62 to 512 s each on 16 vCPUs (AMD EPYC)."]}